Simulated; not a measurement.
{"formula": "Ni2PtSn6", "space_group": "P-31m", "property": "Bader charges", "method": {"name": "r²SCAN, with Bader's analysis of the density", "program": "our DFT code", "known_error": "In our tests on over 100 crystals, our DFT code's and VASP's mean charges of an element differed by 0.01 e in the median, and by about 0.3 e at most, in perchlorates, where our DFT code's match a calculation with all the electrons."}, "notes": ["A Bader charge is not an oxidation state: in a salt it's usually smaller, and in an alloy it also counts how the atoms share the space.", "Our own script averages the atoms' charges, and gives any maximum of the density on a bond between two like atoms of a non-metal or metalloid to those atoms.", "Electrons between the atoms, as in an electride, count as an atom's unless the density has a maximum there.", "The values leave out spin–orbit coupling.", "The remaining notes are on the crystal's structure and ground state.", "r²SCAN puts grey tin, the reference for Sn, about 0.1 eV per atom too far below white tin, the metal (against the real difference in Mehl et al., arXiv:2010.07168). So a metal's formation energy can be about 0.1 eV too high for each Sn atom, as our fit to measured intermetallics also finds, with a wide scatter. That changes its energy above the hull only where elemental Sn is a competing phase."], "structure": {"cell": {"a": 6.409, "c": 5.663}, "sites": [["Ni", "2c", "1/3", "2/3", 0], ["Pt", "1b", 0, 0, 0.5], ["Sn", "6k", 0.367, 0, 0.2697]], "relaxed_in": "r²SCAN", "starting_structure": "a calculated one from the Alexandria database"}, "values": {"mean_charges_e": {"Ni": -0.62, "Pt": -1.17, "Sn": 0.4}, "mean_basin_volumes_Å3": {"Ni": 16.0, "Pt": 26.1, "Sn": 23.9}}, "ground_state": {"method": "r²SCAN", "program": "our DFT code", "energy_above_hull_meV_per_atom": 121, "magnetic_order": "none"}, "run_times": {"this_property": ["Our DFT code, r²SCAN single point with Bader charges (9 atoms, 576 k-points): 30 s on 4 vCPUs (AMD EPYC)."]}}